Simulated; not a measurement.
{"formula": "BaAg2Ta2O7", "space_group": "I4/mmm", "property": "band gap under pressure", "method": {"name": "r²SCAN, from cells of slightly less and more volume with the shape and atoms relaxed, at 0 K", "program": "dft", "known_error": "In our tests of r²SCAN on nine mostly stiff crystals without moments, the gap's dE/d ln V was on average 1.0 eV from the measured one and its dE/dP 7 meV per GPa, though a soft crystal's error per GPa can be many times that."}, "notes": ["The slopes leave out spin–orbit coupling, which can change them.", "The remaining notes are on the crystal's structure and ground state.", "r²SCAN puts Cu's and Ag's filled d levels too high, so such a compound's gap is typically 0.8 to 1.5 eV too narrow, and can close."], "values": {"gap_slope_with_pressure_meV_per_GPa": 13.2, "gap_slope_with_log_volume_eV": -2.04, "least_direct_gap_slope_with_log_volume_eV": -2.58, "hydrostatic_bulk_modulus_GPa": 155}, "structure": {"cell": {"a": 3.998, "c": 21.282}, "sites": [["Ag", "4d", 0, 0.5, 0.25], ["Ba", "2a", 0, 0, 0], ["Ta", "4e", 0, 0, 0.3997], ["O", "2b", 0, 0, 0.5], ["O", "4e", 0, 0, 0.3109], ["O", "8g", 0, 0.5, 0.0928]], "relaxed_in": "r²SCAN", "starting_structure": "a calculated one from the Alexandria database"}, "ground_state": {"method": "r²SCAN", "program": "dft", "energy_above_hull_meV_per_atom": 71, "band_gap_eV": 1.57, "band_gap_with_spin_orbit_eV": 1.53, "magnetic_order": "none"}, "notes_on_the_results": {"notes": ["With 2% less and more volume (steps of 0.02 in ln V), and the shape and atoms relaxed, the pressure changes by +3.24 and −2.95 GPa, which is a bulk modulus of 155 GPa. Each 1% of volume changes a by 0.22% and c by 0.56%.", "The r²SCAN gap changes by +39 meV when squeezed and by −43 meV when stretched, so dE/d ln V is −2.04 eV and dE/dP is 13.2 meV per GPa.", "The least direct gap changes by +48 meV when squeezed and by −55 meV when stretched, so its dE/d ln V is −2.58 eV and its dE/dP is 16.6 meV per GPa."]}, "run_times": {"this_property": ["r²SCAN relaxation in a fixed cell, 5 runs (12 atoms, 256 k-points): from 9 s (2 steps) to 12 s (5 steps) on 16 vCPUs (AMD EPYC), summing to 51 s.", "r²SCAN single point with band energies, 3 runs (12 atoms, 64 k-points, bands at 28 k-points): 10 s each on 4 vCPUs (AMD EPYC), summing to 30 s.", "Together these used 16 vCPU-minutes."]}}